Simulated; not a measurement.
{"formula": "PbZrO3", "space_group": "Pnma", "property": "Seebeck coefficient against doping and temperature", "of": {"carriers": "holes"}, "method": {"name": "Boltzmann equation at a constant relaxation time, on r²SCAN's bands with spin–orbit coupling", "program": "The DFT code and BoltzTraP2 26.3.1", "known_error": "In our only tests with gaps over 1 eV in r²SCAN, on three oxides and TiCoSb, whose gaps reach 2.2 eV, it fell short of all 14 measured coefficients, typically by a third. Our checks add no k-points between the lines that a note describes, so a value can occasionally be off by several times what they show, above all where many bands cross near an edge, as in a supercell."}, "notes": ["Each mass is that of one parabolic band with as many holes and the same conductivity or Seebeck coefficient.", "The values without an axis are for grains of all orientations side by side.", "While one sign of carrier conducts, the coefficient depends on how the relaxation time changes with energy, and not on its length. The second set of values has scattering in proportion to the density of states, which in doped crystals missed measurements by more, nearly always falling short, and sometimes had the wrong sign.", "The highest power factor is sought among the dopings of 10¹⁷ to 10²¹ per cm³ that give the coefficient the carriers' own sign, and leave the Fermi level within 0.5 eV of the gap.", "Doping only moves the Fermi level in the static crystal's bands, which is crude at 10²¹ per cm³. Phonon drag and polarons are left out, and whether the crystal can be so doped or so heated isn't calculated.", "The remaining notes are on the crystal's structure and ground state.", "The gap in r²SCAN is typically 20 to 30% too narrow, by our tests.", "With spin–orbit coupling a gap in r²SCAN is usually too narrow, so it needn't be nearer the real one than the gap without."], "caution": "The crystal's structure or ground state is in some doubt; see the notes after the results.", "structure": {"cell": {"a": 5.853, "b": 8.255, "c": 5.847}, "sites": [["Pb", "4c", 0.0132, 0.25, 0.4924], ["Zr", "4a", 0, 0, 0], ["O", "4c", 0.4916, 0.25, 0.5703], ["O", "8d", 0.2177, 0.5379, 0.7173]], "relaxed_in": "r²SCAN", "starting_structure": "a calculated one from the Materials Project"}, "values": {"net_doping_per_cm3": [1e+18, 1e+19, 1e+20, 1e+21], "seebeck_coefficient_microvolt_per_K": {"300 K": [591, 394, 207, 70], "600 K": [689, 491, 296, 123], "900 K": [741, 543, 346, 159]}, "seebeck_coefficient_with_scattering_by_density_of_states_microvolt_per_K": {"300 K": [518, 322, 144, 26], "600 K": [621, 423, 230, 70], "900 K": [679, 480, 285, 107]}, "seebeck_coefficient_by_axis_microvolt_per_K": {"a": {"300 K": [null, null, null, 74], "600 K": [687, 490, 296, 126], "900 K": [741, 543, 346, 160]}, "b": {"300 K": [598, 401, 213, 77], "600 K": [700, 502, 307, 135], "900 K": [754, 555, 358, 172]}, "c": {"300 K": [594, 396, 207, 55], "600 K": [676, 477, 281, 98], "900 K": [719, 521, 323, 133]}}, "conductivity_over_relaxation_time_1e18_per_ohm_m_s": {"300 K": [0.03, 0.3, 2.9, 22], "600 K": [0.024, 0.24, 2.4, 20], "900 K": [0.02, 0.2, 2.0, 17]}, "conductivity_over_relaxation_time_by_axis_1e18_per_ohm_m_s": {"a": {"300 K": [null, null, null, 19], "600 K": [0.021, 0.2, 2.0, 17], "900 K": [0.017, 0.17, 1.7, 14]}, "b": {"300 K": [0.036, 0.36, 3.5, 30], "600 K": [0.031, 0.31, 3.1, 27], "900 K": [0.027, 0.27, 2.7, 24]}, "c": {"300 K": [0.027, 0.27, 2.6, 19], "600 K": [0.021, 0.21, 2.0, 15], "900 K": [0.016, 0.16, 1.5, 12]}}, "fermi_level_below_the_valence_band_top_eV": {"300 K": [-0.11, -0.05, 0.02, 0.14], "600 K": [-0.28, -0.16, -0.04, 0.12], "900 K": [-0.49, -0.31, -0.13, 0.08]}, "conductivity_mass_in_electron_masses": {"300 K": [0.94, 0.95, 0.98, 1.3], "600 K": [1.2, 1.2, 1.2, 1.4], "900 K": [1.4, 1.4, 1.4, 1.7]}, "seebeck_mass_in_electron_masses": {"300 K": [2.1, 2.1, 2.2, 2.4], "600 K": [2.3, 2.3, 2.3, 2.3], "900 K": [2.3, 2.3, 2.3, 2.2]}, "highest_power_factor_over_relaxation_time_1e10_W_per_m_K2_s": {"300 K": 14, "600 K": 32, "900 K": 44}, "doping_at_that_power_factor_per_cm3": {"300 K": 3e+20, "600 K": 6e+20, "900 K": 8e+20}, "seebeck_coefficient_at_that_power_factor_microvolt_per_K": {"300 K": 136, "600 K": 159, "900 K": 174}, "gap_of_these_bands_eV": 2.78}, "ground_state": {"method": "r²SCAN", "program": "dft", "energy_above_hull_meV_per_atom": 46, "magnetic_order": "none"}, "notes_on_the_results": {"notes": ["The bands have a gap of 2.78 eV, against a gap of 3.11 eV without spin–orbit coupling.", "Within 0.3 eV of their top, the valence bands have maxima at the zone-boundary point k = (0.5, 0, 0.5) (one valley, shared by 2 bands) and at Γ (one valley, 0.01 eV lower). Here k is in the reciprocal axes of the conventional cell. Valleys with a barrier of under 15 meV between them count as one. Where two bands cross, the interpolation can make the crossing look like a valley.", "The sums count the calculated bands' states within 1.2 eV of the band edges, with BoltzTraP2's limit on the Fermi function's argument (fd._FD_XMAX) set to 60. For the second set, our script finds the mean squared velocity at each energy in bins of 0.005 meV, on up to eight randomly shifted k-meshes.", "BoltzTraP2 interpolated the bands from 519 k-points that symmetry leaves distinct, and misses further points near the edges by about 1 meV. The crystal's lattice planes lie up to 8.3 Å apart, so each k-point near a band edge was put on a line of 12 across the zone, at right angles to those planes. As a check, the sums were repeated with lines of half as many, and with a Fourier series that is smoother from one line to the next, each time with other random shifts. That changes the given tables of Seebeck coefficients and conductivities by 4% or less, with a coefficient's size taken as at least 86 μV/K and at most 500. Any that it changes by over 5%, or doesn't give, is null, as is an axis's coefficient wherever its conductivity is. So is any mass or power factor that rests on one, or itself changes by over 10%, or whose best doping isn't settled.", "The remaining notes are on the crystal's structure and ground state.", "Another structure of this formula, a measured one (COD 2003071) in space group Pbam, lies 12 meV per atom below the crystal."]}, "run_times": {"this_property": ["r²SCAN+SOC single point with band energies, 3 runs (20 atoms, 36 k-points): from 14 s (bands at 36 k-points) to 61 s (bands at 100 k-points) on 16 vCPUs, summing to 90 s.", "r²SCAN+SOC single point with band energies, 2 runs (20 atoms, 36 k-points): 2.8 min (bands at 187 k-points) and 3.0 min (bands at 186 k-points) on 16 vCPUs (Intel Xeon).", "BoltzTraP2, band interpolation and Boltzmann transport, 3 runs (20 atoms, 15 bands): from 23 s (519 irreducible k-points) to 25 s (350 irreducible k-points) on 4 vCPUs (AMD EPYC), summing to 72 s.", "BoltzTraP2, band interpolation and search for valleys (20 atoms, 15 bands, 152 irreducible k-points): 3 s on 4 vCPUs (AMD EPYC).", "Together these used 2.0 vCPU-hours."]}}